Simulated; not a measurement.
{"formula": "YMg4Rh", "space_group": "Pmma", "property": "electric field gradients and quadrupole couplings", "method": {"name": "r²SCAN", "program": "dft", "known_error": "In our tests on 74 crystals, 83 quadrupole couplings of various elements lay typically 10% from the measured ones, and within 25% four times in five, though small ones can be far off."}, "notes": ["The gradients are for atoms at rest. Vzz is the tensor's principal value of largest size. A coupling is the size of eQVzz/h, for the isotope's tabulated quadrupole moment Q (Stone, IAEA, INDC(NDS)-0833, 2021). A site's number counts its element's sites in the structure's order."], "caution": "Some of these results are doubtful; see the notes after them.", "values": {"sites": {"Y": {"Vzz_1e21_V_per_m2": 4.74, "asymmetry": 0.35}, "Mg1": {"Vzz_1e21_V_per_m2": -2.76, "asymmetry": 0.07, "Vzz_axis": "towards a neighbouring Rh", "isotope": "25Mg", "quadrupole_coupling_size_MHz": 13.3, "highest_NQR_line_MHz": 3.98}, "Mg2": {"Vzz_1e21_V_per_m2": 1.25, "asymmetry": 0.19, "Vzz_axis": "along a", "isotope": "25Mg", "quadrupole_coupling_size_MHz": 6.02, "highest_NQR_line_MHz": 1.79}, "Mg3": {"Vzz_1e21_V_per_m2": 1.23, "asymmetry": 0.19, "Vzz_axis": "at 88° to its shortest bond (to Rh)", "isotope": "25Mg", "quadrupole_coupling_size_MHz": 5.9, "highest_NQR_line_MHz": 1.76}, "Rh": {"Vzz_1e21_V_per_m2": -5.14, "asymmetry": 0.98}}}, "structure": {"cell": {"a": 8.432, "b": 4.267, "c": 7.345}, "sites": [["Y", "2e", 0.25, 0, 0.4108], ["Mg", "2a", 0, 0, 0], ["Mg", "2f", 0.25, 0.5, 0.0422], ["Mg", "4j", 0.0641, 0.5, 0.6966], ["Rh", "2e", 0.25, 0, 0.7828]], "relaxed_in": "r²SCAN", "starting_structure": "a calculated one from the Alexandria database"}, "ground_state": {"method": "r²SCAN", "program": "dft", "energy_above_hull_meV_per_atom": 32, "magnetic_order": "none"}, "notes_on_the_results": {"notes": ["At Y and Rh, a coarser mesh of k-points may change the gradient by up to a quarter, or by 0.04 × 10²¹ V/m² where it is small.", "Where the asymmetry is near 1, Vzz's sign and axis say little."]}, "run_times": {"this_property": ["r²SCAN single point with electric field gradients, 2 runs (12 atoms): 8 s (360 k-points) and 11 s (720 k-points) on 16 vCPUs (AMD EPYC)."]}}